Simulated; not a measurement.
{"formula": "NbSe2Br2", "space_group": "C2/m", "property": "Seebeck coefficient against doping and temperature", "of": {"carriers": "holes"}, "method": {"name": "Boltzmann equation at a constant relaxation time, on r²SCAN's bands with spin–orbit coupling and without rVV10", "program": "The DFT code and BoltzTraP2 26.3.1", "known_error": "In our only tests with gaps over 1 eV in r²SCAN, on three oxides and TiCoSb, whose gaps reach 2.2 eV, it fell short of all 14 measured coefficients, typically by a third."}, "notes": ["BoltzTraP2 interpolated the bands from 581 k-points that symmetry leaves distinct, and misses further points near the edges by about 1 meV.", "Each mass is that of one parabolic band with as many holes and the same conductivity or Seebeck coefficient. Those are of the holes alone, and count the undoped crystal's own among them.", "The values without an axis are for grains of all orientations side by side. In so low a symmetry the axes are the conductivity's principal ones, which are found anew at each doping and temperature.", "While one sign of carrier conducts, the coefficient depends on how the relaxation time changes with energy, and not on its length. The second set of values has scattering in proportion to the density of states, which in doped crystals missed measurements by more, nearly always falling short, and sometimes had the wrong sign.", "The highest power factor is sought among the dopings of 10¹⁷ to 10²¹ per cm³ that give the coefficient the carriers' own sign, and leave the Fermi level within 0.5 eV of the gap.", "Doping only moves the Fermi level in the static crystal's bands, which is crude at 10²¹ per cm³. Phonon drag and polarons are left out, and whether the crystal can be so doped or so heated isn't calculated."], "caution": "Some of these results are doubtful; see the notes after them.", "structure": {"cell": {"a": 6.666, "b": 11.697, "c": 7.106, "beta": 111.7}, "sites": [["Nb", "4g", 0, 0.1256, 0], ["Se", "4i", 0.1447, 0, 0.3309], ["Se", "4i", 0.3488, 0, 0.1341], ["Br", "8j", 0.2216, 0.2083, 0.7681]], "relaxed_in": "r²SCAN+rVV10", "starting_structure": "a measured one from the Crystallography Open Database"}, "values": {"net_doping_per_cm3": [1e+18, 1e+19, 1e+20, 1e+21], "seebeck_coefficient_microvolt_per_K": {"300 K": [638, 440, 246, 89], "600 K": [714, 518, 320, 129], "900 K": [-105, 499, 346, 146]}, "seebeck_coefficient_with_scattering_by_density_of_states_microvolt_per_K": {"300 K": [586, 389, 195, 50], "600 K": [668, 471, 274, 95], "900 K": [-115, 468, 314, 121]}, "seebeck_coefficient_by_axis_microvolt_per_K": {"best conducting": {"300 K": [636, 438, 244, 86], "600 K": [713, 515, 317, 126], "900 K": [-677, 536, 343, 142]}, "second": {"300 K": [672, 474, 280, 113], "600 K": [744, 546, 348, 149], "900 K": [505, 557, 366, 162]}, "third": {"300 K": [604, 406, 209, 41], "600 K": [653, 473, 276, 87], "900 K": [499, 107, 306, 116]}}, "conductivity_over_relaxation_time_1e18_per_ohm_m_s": {"300 K": [0.014, 0.14, 1.3, 11], "600 K": [0.011, 0.11, 1.1, 9.4], "900 K": [0.032, 0.092, 0.87, 7.6]}, "conductivity_over_relaxation_time_by_axis_1e18_per_ohm_m_s": {"best conducting": {"300 K": [0.029, 0.29, 2.9, 24], "600 K": [0.023, 0.23, 2.3, 19], "900 K": [0.049, 0.18, 1.8, 15]}, "second": {"300 K": [0.0067, 0.067, 0.69, 7.8], "600 K": [0.0071, 0.071, 0.71, 7.0], "900 K": [0.034, 0.064, 0.63, 5.9]}, "third": {"300 K": [0.0051, 0.051, 0.48, 2.4], "600 K": [0.003, 0.029, 0.28, 1.8], "900 K": [0.012, 0.027, 0.19, 1.4]}}, "undoped_seebeck_coefficient_microvolt_per_K": {"600 K": -478, "900 K": -376}, "undoped_seebeck_coefficient_with_scattering_by_density_of_states_microvolt_per_K": {"600 K": -370, "900 K": -385}, "undoped_seebeck_coefficient_by_axis_microvolt_per_K": {"best conducting": {"600 K": -998, "900 K": -717}, "second": {"600 K": 568, "900 K": 377}, "third": {"600 K": 419, "900 K": 306}}, "undoped_conductivity_over_relaxation_time_1e18_per_ohm_m_s": {"600 K": 0.00077, "900 K": 0.036}, "undoped_conductivity_over_relaxation_time_by_axis_1e18_per_ohm_m_s": {"best conducting": {"600 K": 0.0015, "900 K": 0.074}, "second": {"600 K": 0.00059, "900 K": 0.025}, "third": {"600 K": 0.0002, "900 K": 0.0095}}, "undoped_carriers_of_each_sign_per_cm3": {"600 K": 1.9e+16, "900 K": 1e+18}, "fermi_level_below_the_valence_band_top_eV": {"300 K": [-0.13, -0.07, -0.01, 0.1], "600 K": [-0.32, -0.2, -0.08, 0.07], "900 K": [-0.49, -0.35, -0.17, 0.04]}, "conductivity_mass_in_electron_masses": {"300 K": [2.0, 2.0, 2.1, 2.5], "600 K": [2.5, 2.5, 2.6, 3.0], "900 K": [3.2, 3.2, 3.2, 3.7]}, "seebeck_mass_in_electron_masses": {"300 K": [3.1, 3.1, 3.1, 3.1], "600 K": [2.8, 2.8, 2.8, 2.5], "900 K": [2.3, 2.3, 2.3, 1.9]}, "highest_power_factor_over_relaxation_time_1e10_W_per_m_K2_s": {"300 K": 10, "600 K": 18, "900 K": 18}, "doping_at_that_power_factor_per_cm3": {"300 K": 4e+20, "600 K": 5e+20, "900 K": 6e+20}, "seebeck_coefficient_at_that_power_factor_microvolt_per_K": {"300 K": 143, "600 K": 179, "900 K": 194}, "gap_of_these_bands_eV": 1.07}, "ground_state": {"method": "r²SCAN+rVV10", "program": "dft", "energy_above_hull_meV_per_atom": 0, "magnetic_order": "none"}, "notes_on_the_results": {"notes": ["The undoped crystal's own electrons and holes change the coefficient by 10 μV/K or more up to 10¹⁹ per cm³ at 900 K, and the second set's often at heavier doping and lower temperature too. Those values, of which some even have their sign reversed, hang on the gap, and on giving electrons and holes the same relaxation time. r²SCAN usually makes a gap too narrow. HSE06 gives these bands a gap of 1.73 eV.", "The bands have a gap of 1.07 eV, against a gap of 1.07 eV without spin–orbit coupling.", "Within 0.3 eV of their top, the valence bands have maxima at the zone-boundary point k = (0, 1, 0.5) (one valley). Here k is in the reciprocal axes of the conventional cell. Valleys with a barrier of under 15 meV between them count as one.", "The undoped values hang on the gap, and the coefficient above all on the assumption that electrons and holes have the same relaxation time. At 600 K they hold only for a perfect crystal, since a real one's defects can outnumber so few carriers. At 600 K the coefficient can be tens of μV/K off, since the sums count no state over 18 kT from the Fermi level. At 300 K the gap is too wide for the sums to give them.", "The remaining notes are on the crystal's structure and ground state.", "At its size, the gap in r²SCAN+rVV10 is typically 20 to 40% too narrow, by our tests, and can be under half the real one."]}, "run_times": {"this_property": ["r²SCAN single point, 2 runs (10 atoms): 6 s (36 k-points) and 20 s (180 k-points) on 4 vCPUs (AMD EPYC).", "r²SCAN single point with band energies (10 atoms, 36 k-points, bands at 99 k-points): 8 s on 16 vCPUs (AMD EPYC).", "r²SCAN single point with band energies, 2 runs (10 atoms, 36 k-points): 18 s (bands at 58 k-points) and 18 s (bands at 60 k-points) on 4 vCPUs (AMD EPYC).", "r²SCAN+SOC single point with band energies, 3 runs (10 atoms, 36 k-points): from 21 s (bands at 55 k-points) to 73 s (bands at 293 k-points) on 16 vCPUs (AMD EPYC), summing to 2.5 min.", "BoltzTraP2, band interpolation and Boltzmann transport (10 atoms, 7 bands, 581 irreducible k-points): 5 s on 4 vCPUs (AMD EPYC).", "BoltzTraP2, band interpolation and search for valleys (10 atoms, 7 bands, 581 irreducible k-points): 4 s on 4 vCPUs (AMD EPYC).", "Together these used 47 vCPU-minutes."]}}